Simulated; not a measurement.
{"formula": "ZrNi", "space_group": "Cmcm", "property": "relaxed structure and ground state", "method": {"name": "HSEsol", "program": "dft", "in_general": "The crystal is relaxed with density functional theory in a plane-wave PAW code, using HSEsol, a hybrid of PBEsol with a quarter of exact exchange at short range, with spin. DFT starts from a learned potential's guess (PET-MAD or PET-OMat) where that lies near the starting structure, and from the starting structure too where the guess goes far. A few collinear magnetic orders are tried wherever a moment survives, and the relaxation keeps the starting symmetry unless such an order lowers it. All this is at 0 K, for perfectly ordered crystals, without zero-point energy, spin–orbit coupling, a Hubbard U or long-range dispersion forces. Here r²SCAN relaxes each crystal first and searches its magnetic orders. HSEsol then relaxes it again on a coarser k-mesh, and its energy is corrected to the usual mesh by the change that r²SCAN shows between the two. In HSE06, where we tested it, that leaves an error of about 2 meV per atom in an insulator, and up to 20 in a metal. Where both functionals give a crystal no moments and a gap of over 0.15 eV, and r²SCAN shows that the coarser mesh displaces its structure, that is corrected in the same way.", "caveats": ["Elemental Ni's magnetic order and energy are in doubt, since its d orbitals have several states. In our tests in HSE06, a ferromagnet of lower symmetry lay 0.05 eV per atom below the cubic one that was compared.", "HSEsol keeps HSE06's screening length, which HSE06's authors chose partly by its agreement with 13 solids' measured band gaps."]}, "notes": ["HSEsol began from r²SCAN's result, and ran on a coarser k-mesh. Its energy is corrected to the usual mesh by the change that r²SCAN shows between the two, which in a metal leaves it uncertain by 5 to 20 meV per atom.", "Elemental Ni's magnetic order and energy are in doubt, since its d orbitals have several states. In our tests in HSE06, a ferromagnet of lower symmetry lay 0.05 eV per atom below the cubic one that was compared."], "structure": {"cell": {"a": 3.198, "b": 9.975, "c": 4.018}, "sites": [["Zr", "4c", 0, 0.1372, 0.25], ["Ni", "4c", 0, 0.4169, 0.25]], "relaxed_in": "HSEsol", "starting_structure": "a measured one from the Crystallography Open Database", "before_relaxation": {"space_group": "Cmcm", "cell": {"a": 3.268, "b": 9.937, "c": 4.101}, "sites": [["Zr", "4c", 0, 0.1391, 0.25], ["Ni", "4c", 0, 0.4183, 0.25]]}}, "values": {"volume_Å3_per_atom": 16.02, "density_g_per_cm3": 7.77, "formation_energy_eV_per_atom": -0.467, "band_gap_eV": 0.0, "magnetic_order": "none"}, "measured": ["Measured at an unlisted temperature: a = 3.268 Å, b = 9.937 Å and c = 4.101 Å (Kirkpatrick et al., Acta Crystallographica 15, 252, 1962; COD 2310219). The relaxed volume is 3.8% smaller. In the measured cell, the relaxed fractional coordinates put every atom within 0.02 Å of its measured place."], "notes_on_the_results": {"notes": ["Relaxed ZrNi: space group Cmcm, 4 atoms in the primitive cell, 16.02 Å³ per atom, 7.77 g/cm³", "Neighbours: Zr has 7 Ni (4 at 2.62, 2 at 2.72 and 1 at 2.79 Å) and 8 Zr (2 at 3.20, 2 at 3.39 and 4 at 3.41 Å). Ni has 2 Ni at 2.60 Å and 7 Zr (4 at 2.62, 2 at 2.72 and 1 at 2.79 Å).", "Formation energy: −0.467 eV per atom, from ω-Zr (space group P6/mmm; HSEsol puts this form 12 meV per atom lower than hcp Zr) and ferromagnetic fcc Ni (space group Fm-3m).", "Magnetism: no moments. No lower state with moments came from a search in r²SCAN, or from a start with high spins in HSEsol.", "r²SCAN had relaxed the crystal to 16.54 Å³ per atom.", "Band gap (HSEsol): none, so it is a metal."]}, "run_times": {"this_calculation": ["r²SCAN single point, 12 runs: from 3 s (4 atoms, 384 k-points) to 25 s (4 atoms, 480 k-points, spin-polarised, light settings) on 4 vCPUs, summing to 2.5 min.", "r²SCAN relaxation, 2 runs (4 atoms, 6 steps): 12 s (576 k-points) and 56 s (3,300 k-points) on 4 vCPUs (Intel Xeon).", "HSEsol single point, 3 runs (4 atoms, 384 k-points): from 85 s to 2.7 min (spin-polarised) on 16 vCPUs (Intel Xeon), summing to 6.8 min.", "HSEsol relaxation (4 atoms, 384 k-points, 6 steps): 8.5 min on 16 vCPUs (Intel Xeon).", "Together these used 4.3 vCPU-hours."]}}